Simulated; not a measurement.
{"formula": "La2Ni4GeP3", "space_group": "P4mm", "property": "plasma frequency and Fermi velocity", "method": {"name": "r²SCAN", "program": "The DFT code and BoltzTraP2 26.3.1", "known_error": "In our tests on 28 metals, its plasma frequencies missed the measured ones by 13% in the median and were mostly too high, most of all in the magnets Fe and FeSn, at 1.7 and 2.6 times the measured."}, "notes": ["BoltzTraP2 interpolated the bands from 315 irreducible k-points. The sums over the Fermi surface are at 300 K, without spin–orbit coupling. The plasma frequency is Drude's, unscreened. All electrons are taken to have one mean free path λ, which isn't calculated. Correlations that make electrons heavier are left out."], "values": {"plasma_frequency_eV": 4.01, "rms_fermi_velocity_1e5_m_per_s": 4.62, "resistivity_times_mean_free_path_1e-16_ohm_m2": 14.5, "lowest_plasma_frequency_eV": 3.91, "highest_plasma_frequency_eV": 4.21, "resistivity_times_mean_free_path_along_best_axis_1e-16_ohm_m2": 13.6, "resistivity_times_mean_free_path_along_worst_axis_1e-16_ohm_m2": 15.1}, "structure": {"cell": {"a": 4.034, "c": 9.778}, "sites": [["La", "1a", 0, 0, 0], ["La", "1b", 0.5, 0.5, 0.4888], ["Ni", "2c", 0.5, 0, 0.2436], ["Ni", "2c", 0.5, 0, 0.7542], ["Ge", "1a", 0, 0, 0.6273], ["P", "1a", 0, 0, 0.3595], ["P", "1b", 0.5, 0.5, 0.1332], ["P", "1b", 0.5, 0.5, 0.8579]], "relaxed_in": "r²SCAN", "starting_structure": "a calculated one from the Materials Project"}, "ground_state": {"method": "r²SCAN", "program": "dft", "energy_above_hull_meV_per_atom": 34, "magnetic_order": "none"}, "notes_on_the_results": {"notes": ["The plasma frequency is 3.91 eV in the ab plane and 4.21 along c, with a root mean square of 4.01. On their own k-mesh, these sums have 0.46 states per eV and atom at the Fermi level.", "The resistivity times λ is 15.1 × 10⁻¹⁶ Ω m² in the ab plane and 13.6 along c, with a harmonic mean of 14.5."]}, "run_times": {"this_property": ["r²SCAN single point with band energies (10 atoms, 294 k-points, bands at 56 k-points): 23 s on 4 vCPUs (Intel Xeon).", "r²SCAN single point with band energies, 4 runs (10 atoms, 294 k-points): from 12 s (bands at 135 k-points) to 19 s (bands at 320 k-points) on 16 vCPUs (AMD EPYC), summing to 63 s.", "BoltzTraP2, band interpolation and Boltzmann transport, 3 runs (10 atoms, 6 bands): from 4 s (56 irreducible k-points) to 5 s (315 irreducible k-points) on 4 vCPUs, summing to 14 s.", "Together these used 19 vCPU-minutes."]}}